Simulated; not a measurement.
{"formula": "TmFeO3", "space_group": "Pnma", "property": "the electronic and static permittivities, Born charges and optical vibrations at Γ", "method": {"name": "the dielectric response, starting from the crystal as relaxed in r²SCAN+D3", "program": "our DFT code", "run_in": "r²SCAN+D3, with HSE06's ε∞", "as_run": ["Our DFT code calculated the vibrations at Γ and the Born charges in r²SCAN+D3, from the forces and the Berry phases with atoms moved, for the relaxed crystal, in its magnetic order. Perturbation theory here doesn't take that functional with spin, so the electronic permittivity is HSE06's, on the same structure. In our tests HSE06's electronic permittivity was 5% below the measured one in MnO, and 7 to 25% below PBEsol+U's in four oxides."], "by_quantity": ["birefringence: HSE06, on the structure from r²SCAN+D3, of the electrons alone, at long wavelengths; in size", "electronic permittivity: HSE06, on the structure from r²SCAN+D3", "refractive index: HSE06, on the structure from r²SCAN+D3, of the electrons alone, at long wavelengths"], "in_general": "Perturbation theory gives the electronic permittivity and, except in most magnets, the Born charges. Where it can't take the ground state's functional, another stands in. Harmonic vibrations give the ions' part. Against measurements, r²SCAN's electronic permittivity was typically 5% off (HSE06's 2%), at worst 31% high or 66% low, and the top frequency 3%. Across 120 crystals, r²SCAN's static permittivity was typically 4% off below 20, and 21% above. Our DFT code gives the electrons' response and force constants. A repeat uses VASP. Our own scripts take slopes where runs give only forces or Berry phases, impose symmetry and sum rules, find the modes, and apply Gonze and Lee's formulas.", "caveats": ["Our PAW files hold the 4f electrons of Tm in the core, as those of a trivalent ion, so its 4f moments and levels are left out unless a method treats that shell by name."]}, "notes": ["Our DFT code calculated the vibrations at Γ and the Born charges in r²SCAN+D3, from the forces and the Berry phases with atoms moved, for the relaxed crystal, in its magnetic order. Perturbation theory here doesn't take that functional with spin, so the electronic permittivity is HSE06's, on the same structure. In our tests HSE06's electronic permittivity was 5% below the measured one in MnO, and 7 to 25% below PBEsol+U's in four oxides."], "values": {"electronic_permittivity": "4.94 (in HSE06, on the structure from r²SCAN+D3)", "static_permittivity": 27.4, "refractive_index": "2.222 (in HSE06, on the structure from r²SCAN+D3)", "birefringence": "0.06 (in HSE06, on the structure from r²SCAN+D3)", "lowest_optical_vibration_at_Γ_in_cm⁻¹": "71 (in r²SCAN+D3)", "highest_vibration_at_Γ_without_the_longitudinal_shift_in_cm⁻¹": "637 (in r²SCAN+D3)", "highest_vibration_at_Γ_with_the_longitudinal_shift_in_cm⁻¹": 704}, "structure": {"cell": {"a": 5.55, "b": 7.518, "c": 5.175}, "sites": [["Tm", "4c", 0.0744, 0.25, 0.4778], ["Fe", "4a", 0, 0, 0], ["O", "4c", 0.4549, 0.25, 0.6216], ["O", "8d", 0.1928, 0.5616, 0.6892]], "relaxed_in": "r²SCAN+D3", "starting_structure": "a measured one from the Crystallography Open Database"}, "notes_on_the_results": {"notes": ["Electronic permittivity ε∞, with the ions held: 5.08 along a, 4.81 along b and 4.93 along c, with a mean of 4.94. Well below the gap and above the vibrations, the mean gives a refractive index of 2.222, and the birefringence is 0.060.", "Born charges in e, as means over directions: Tm +3.80 (principal values +3.54, +3.69 and +4.16), Fe +4.30, O1 −2.71 (principal values −3.34, −2.82 and −1.96), O2 −2.70 (principal values −3.54, −2.39 and −2.15).", "Static permittivity, with the ions free and the cell held: 25.6 along a, 30.2 along b and 26.4 along c, with a mean of 27.4. Of the 22.5 that the ions add to the mean, 3.98 comes from the vibration at 149 cm⁻¹ (kinetic energy 57% O, 27% Tm and 15% Fe), 3.16 from that at 236 cm⁻¹ (57% O and 38% Fe) and 3.13 from that at 244 cm⁻¹ (68% Fe and 29% O). The lowest vibration that adds 0.1 or more is at 111 cm⁻¹ (79% Tm and 18% Fe), and adds 0.12. The polar vibrations' mean frequency, weighted by what each adds and taken over inverse squares, is 220 cm⁻¹.", "Optical vibrations at Γ, without the longitudinal shift, run from 71 to 637 cm⁻¹, and number 57. The lowest one's kinetic energy is 77% Tm and 14% O, and the highest one's 100% O. With the field that a long polar wave brings, the highest frequency in any direction is 704 cm⁻¹, and that vibration's kinetic energy is 81% O and 15% Fe.", "For comparison, the crystal was relaxed again and calculated wholly in PBEsol, with a U of 3.5 eV on Fe, without dispersion forces. Its volume there is 0.5% larger. That gives a mean electronic permittivity of 6.37 and a static one of 27.0, with the lowest vibration at 67 cm⁻¹."]}, "run_times": {"this_calculation": ["Our DFT code, r²SCAN+D3 finite-difference Γ-point phonons with their ground state (20 atoms, 72 k-points, spin-polarised): 8.0 min on 16 vCPUs (AMD EPYC).", "Our DFT code, r²SCAN+D3 single point with Berry-phase polarisation, 18 runs (20 atoms, 144 k-points, spin-polarised): 45 s to 4.2 min each on 16 vCPUs, summing to 37 min.", "Our DFT code, HSE06 single point (20 atoms, 24 k-points, spin-polarised): 1.8 min on 16 vCPUs (AMD EPYC).", "Our DFT code, HSE06 DFPT permittivity and Born charges with their ground state (20 atoms, 24 k-points, spin-polarised): 11 min on 32 vCPUs (AMD EPYC).", "Our DFT code, PBEsol+U single point (20 atoms, 54 k-points, spin-polarised): 45 s on 4 vCPUs (Intel Xeon).", "Our DFT code, PBEsol+U single point (20 atoms, 200 k-points, spin-polarised): 14 s on 16 vCPUs (AMD EPYC).", "Our DFT code, PBEsol+U relaxation (20 atoms, 54 k-points, spin-polarised, 7 steps): 36 s on 16 vCPUs (AMD EPYC).", "Our DFT code, PBEsol+U single point with band energies, 2 runs (20 atoms, 200 k-points, spin-polarised): 14 s (bands at 35 k-points) and 30 s (bands at 101 k-points) on 16 vCPUs (AMD EPYC).", "Our DFT code, PBEsol+U DFPT Γ-point phonons, permittivity and Born charges with their ground state (20 atoms, 72 k-points, 288-point k-mesh for the field's response in a reduced basis, spin-polarised): 20 min on 16 vCPUs (AMD EPYC).", "Together these used 24 vCPU-hours."]}}